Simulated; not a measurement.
{"formula": "CaRuPF", "space_group": "P4/nmm", "property": "Bader charges", "method": {"name": "r²SCAN, with Bader's analysis of the density", "program": "our DFT code", "known_error": "In our tests on over 100 crystals, our DFT code's and VASP's mean charges of an element differed by 0.01 e in the median, and by about 0.3 e at most, in perchlorates, where our DFT code's match a calculation with all the electrons."}, "notes": ["A Bader charge is not an oxidation state: in a salt it's usually smaller, and in an alloy it also counts how the atoms share the space.", "Our own script averages the atoms' charges, and gives any maximum of the density on a bond between two like atoms of a non-metal or metalloid to those atoms.", "Electrons between the atoms, as in an electride, count as an atom's unless the density has a maximum there."], "values": {"mean_charges_e": {"Ca": 1.6, "Ru": -0.17, "P": -0.57, "F": -0.87}, "mean_basin_volumes_Å3": {"Ca": 12.4, "Ru": 17.1, "P": 20.4, "F": 13.4}}, "structure": {"origin_choice": 2, "cell": {"a": 3.973, "c": 8.011}, "sites": [["Ca", "2c", 0.25, 0.25, 0.3446], ["Ru", "2a", 0.75, 0.25, 0], ["P", "2c", 0.25, 0.25, 0.8515], ["F", "2b", 0.75, 0.25, 0.5]], "relaxed_in": "r²SCAN", "starting_structure": "a calculated one, made by putting other elements into a structure from the Materials Project or the Crystallography Open Database and relaxing it with the learned potential PET-OMat"}, "ground_state": {"method": "r²SCAN", "program": "our DFT code", "energy_above_hull_meV_per_atom": 0, "magnetic_order": "none"}, "run_times": {"this_property": ["Our DFT code, r²SCAN single point with Bader charges (8 atoms, 648 k-points): 16 s on 4 vCPUs (AMD EPYC)."]}}